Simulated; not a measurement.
{"case": "Mn in place of Ga or In at the interface of In₀.₅Ga₀.₅As on InP(001)", "method": "The results below are calculated by density functional theory, and not measured. Each follows the name of its functional. The learned potential PET-MAD relaxed 100 starting structures. From its lowest and displacements of the best, r²SCAN in our DFT code (PAW, 500 eV, Gaussian smearing of 0.1 eV) relaxed 21 to 0.02 eV/Å on a shifted 3×3 k-mesh, and gave the listed sites' values on 7×7. The cell keeps the clean superlattice's size. HSE06, also in our DFT code, ran on the whole cell at r²SCAN's structures. Its value is its difference from r²SCAN on 2×2, added to r²SCAN's. Taking that on 2×2 with another shift instead moves the energies and shifts that are given by up to 0.04 eV. Band edges are the bulk crystal's in the same functional, placed in the cell by the potential at its atoms. A site has spin only where a moment is given, but HSE06 also allows it on the others that have no wide gap. Nothing has spin–orbit coupling.", "check_against_measurements": "Eight partition energies, of B, P and As between Si or Ge and SiGe and of Be and Zn at junctions on GaAs and InP, were compared with values worked out from measured concentrations, after scaling to the measured alloy where that differed. r²SCAN had the preferred side right in all eight and missed them by 0.05 eV (root mean square), and HSE06 by 0.07 eV, against 0.12 eV for guessing no preference. Arsenic was tested only against Ge, and the values on Si are means over two ordered alloys, of which that with 25% Ge gave P no preference. No measurement tested the segregation energies to the interface itself, the shifts, the offsets, any interstitial, any other dopant or host, or any other sort of junction.", "numerical_checks": "In 13 cases at such junctions, r²SCAN single points in VASP came within 0.02 eV of our DFT code's for one segregation energy each and any shift, and a finer k-mesh moved those by up to 0.02 eV. A longer search found no lower site for that energy. In eight more, with Li, Na, Cu, Br, Tl, Pb, Sc and Cd, r²SCAN in VASP came within 0.03 eV.", "limits": "This is one ordered interface at 0 K, with one dopant atom in each cell. It has no steps, dislocations, vacancies, clusters or second phases, which can dominate a real sample, and nothing tests whether so much of the dopant would dissolve.", "interface": "Calculated figures here are r²SCAN's, unless another method is named. The cell is a coherent (001) superlattice of 28 Å of InP and 31 Å of In₀.₅Ga₀.₅As, in the zinc-blende structure, at r²SCAN's lattice constant of InP (a = 5.907 Å). The In₀.₅Ga₀.₅As is stretched by 0.3% in the plane. The In₀.₅Ga₀.₅As is an ordered stand-in for the random alloy, in which every As has two In and two Ga neighbours. Its cations have the CuAu order, along an axis in the interface's plane. At both interfaces the InP ends in In, which bonds to As. The atoms and the period were relaxed in r²SCAN from the ideal lattice's sites. No intermixed or stepped interface was tried, and there are no dislocations.", "definitions": "The segregation energy is that of the cell with Mn on the lowest site found at the interface, less that with it on the lowest found in one side's interior, both in place of Ga or In. It is negative where the dopant prefers the interface, which reaches from about 4.0 Å under the boundary to 3.0 Å over it. The boundary is the height at which InP, below, meets In₀.₅Ga₀.₅As. The energies in sites count from that lowest site at the interface. Every cell is neutral and has one dopant, so in an interior too the dopants form a sheet. Its carriers can pass to the other side, 1 to 2 nm away, so that reference isn't a bulk crystal's at a set Fermi level. The shift is the rise that the dopant gives to the bands of In₀.₅Ga₀.₅As against those of InP, from the electrostatic potential at each side's deep atoms, followed along its slope to the boundary. Only one of the cell's two interfaces is doped. An offset is the edge of In₀.₅Ga₀.₅As less that of InP. Sites that replace different atoms are compared at the chemical potentials that the crystals InP, InAs and GaAs set. It wasn't tried in place of P or As or as an interstitial, where it may lie lower.", "warnings": ["There is no value at a lower density, so how far the results are from a lone dopant's is untested."], "dopant_density_in_1e14_per_cm2": 1.43, "segregation_energy_eV": {"from the interior of InP": {"r2SCAN": -0.08, "HSE06": -0.1}, "from the interior of In₀.₅Ga₀.₅As": {"r2SCAN": 0.05, "HSE06": 0.05}}, "band_offset_shift_eV": {"r2SCAN": null, "HSE06": null}, "lowest_site_at_the_interface": {"relaxed_in": "r2SCAN", "place": "the second atomic layer of In₀.₅Ga₀.₅As", "sort": "in place of Ga", "height_over_the_boundary_A": 2.3, "neighbours": "4 As at 2.49 to 2.50 Å", "replaces_atom": 83, "moment_muB": {"r2SCAN": 4.0}}, "partition_energy_eV": {"inside In₀.₅Ga₀.₅As less inside InP": {"r2SCAN": -0.13, "HSE06": -0.15}}, "band_offsets_eV": {"r2SCAN": {"clean": {"valence": 0.36, "conduction": -0.4}}, "HSE06": {"clean": {"valence": 0.4, "conduction": -0.36}}}, "sites": [{"relaxed_in": "r2SCAN", "place": "the interior of InP", "sort": "in place of In", "height_over_the_boundary_A": -15.6, "neighbours": "4 P at 2.44 Å", "replaces_atom": 33, "moment_muB": {"r2SCAN": 4.1}, "counts_as_the_interface": false, "energy_eV": {"r2SCAN": 0.08, "HSE06": 0.1}}, {"relaxed_in": "r2SCAN", "place": "the seventh atomic layer of InP", "sort": "in place of In", "height_over_the_boundary_A": -9.7, "neighbours": "4 P at 2.43 to 2.44 Å", "replaces_atom": 49, "moment_muB": {"r2SCAN": 4.1}, "counts_as_the_interface": false, "energy_eV": {"r2SCAN": 0.08}}, {"relaxed_in": "r2SCAN", "place": "the third atomic layer of InP", "sort": "in place of In", "height_over_the_boundary_A": -3.8, "neighbours": "4 P at 2.43 Å", "replaces_atom": 65, "moment_muB": {"r2SCAN": 4.1}, "counts_as_the_interface": true, "energy_eV": {"r2SCAN": 0.03}, "band_offset_shift_eV": {"r2SCAN": null}}, {"relaxed_in": "r2SCAN", "place": "the first atomic layer of InP", "sort": "in place of In", "height_over_the_boundary_A": -0.9, "neighbours": "2 P at 2.42 Å and 2 As at 2.52 Å", "replaces_atom": 73, "moment_muB": {"r2SCAN": 4.1}, "counts_as_the_interface": true, "energy_eV": {"r2SCAN": 0.01, "HSE06": 0.01}, "band_offset_shift_eV": {"r2SCAN": null, "HSE06": null}}, {"relaxed_in": "r2SCAN", "place": "the first atomic layer of InP", "sort": "in place of In", "height_over_the_boundary_A": -0.8, "neighbours": "2 P at 2.43 Å and 2 As at 2.53 Å", "replaces_atom": 75, "moment_muB": {"r2SCAN": 4.1}, "counts_as_the_interface": true, "energy_eV": {"r2SCAN": 0.03}, "band_offset_shift_eV": {"r2SCAN": null}}, {"relaxed_in": "r2SCAN", "place": "the second atomic layer of In₀.₅Ga₀.₅As", "sort": "in place of Ga", "height_over_the_boundary_A": 2.3, "neighbours": "4 As at 2.49 to 2.50 Å", "replaces_atom": 83, "moment_muB": {"r2SCAN": 4.0}, "counts_as_the_interface": true, "energy_eV": {"r2SCAN": 0.0, "HSE06": 0.0}, "band_offset_shift_eV": {"r2SCAN": null, "HSE06": null}}, {"relaxed_in": "r2SCAN", "place": "the interior of In₀.₅Ga₀.₅As", "sort": "in place of In", "height_over_the_boundary_A": 14.0, "neighbours": "4 As at 2.50 Å", "replaces_atom": 113, "moment_muB": {"r2SCAN": 4.0}, "counts_as_the_interface": false, "energy_eV": {"r2SCAN": 0.05}}, {"relaxed_in": "r2SCAN", "place": "the interior of In₀.₅Ga₀.₅As", "sort": "in place of Ga", "height_over_the_boundary_A": 14.0, "neighbours": "4 As at 2.51 Å", "replaces_atom": 115, "moment_muB": {"r2SCAN": 4.0}, "counts_as_the_interface": false, "energy_eV": {"r2SCAN": -0.05, "HSE06": -0.05}}], "change_in_an_electrons_potential_energy": {"about": "In r²SCAN, with the dopant on that lowest site: the median over the other atoms in slices of 4 Å, against the deep atoms of InP.", "height_over_the_boundary_A": [-26, -22, -19, -14, -10, -6, -2, 2, 6, 10, 14, 18, 22, 26, 29], "eV": [-0.04, -0.03, -0.02, 0.0, 0.02, 0.04, 0.08, 0.09, 0.04, -0.03, -0.06, -0.07, -0.07, -0.06, -0.05]}, "why_null": ["For r²SCAN's shift, HSE06's shift and a shift in sites: the doped cell has a partly filled band or bent bands, so that the shift depends on where it's read."], "structures": {"about": "Cartesian positions in Å, both relaxed in r²SCAN. The doped one has the lowest site at the interface, and began from PET-MAD's relaxed structure. Atoms count from 1.", "cell": [[8.3534, 0.0, 0.0], [0.0, 8.3534, 0.0], [0.0, 0.0, 59.037]], "boundary_z": 28.12, "clean": ["In 0.000 0.000 0.768", "In 4.177 4.177 0.768", "In 4.176 0.000 0.716", "In 0.000 4.177 0.716", "P 2.101 0.021 2.221", "P 6.277 4.197 2.221", "P 6.252 -0.022 2.221", "P 2.076 4.154 2.221", "In 2.088 2.088 3.721", "In 6.265 6.264 3.720", "In 2.088 6.264 3.679", "In 6.265 2.088 3.679", "P 4.186 2.090 5.176", "P 0.010 6.267 5.176", "P 4.166 6.262 5.176", "P -0.011 2.085 5.176", "In 0.000 -0.001 6.656", "In 4.176 4.176 6.656", "In 4.176 -0.001 6.651", "In 0.000 4.176 6.650", "P 2.089 0.001 8.130", "P 6.266 4.178 8.130", "P 6.264 -0.003 8.130", "P 2.087 4.174 8.130", "In 2.088 2.087 9.609", "In 6.265 6.264 9.609", "In 2.088 6.264 9.604", "In 6.264 2.088 9.604", "P 4.177 2.088 11.083", "P 0.001 6.264 11.083", "P 4.175 6.264 11.083", "P -0.002 2.087 11.083", "In -0.001 -0.001 12.560", "In 4.176 4.176 12.560", "In 4.176 -0.001 12.560", "In 0.000 4.176 12.560", "P 2.088 -0.001 14.037", "P 6.264 4.176 14.037", "P 6.265 -0.001 14.037", "P 2.088 4.176 14.037", "In 2.088 2.088 15.514", "In 6.264 6.264 15.514", "In 2.088 6.264 15.514", "In 6.264 2.088 15.514", "P 4.176 2.087 16.990", "P -0.001 6.263 16.990", "P 4.176 6.265 16.990", "P 0.000 2.089 16.990", "In -0.001 -0.001 18.465", "In 4.176 4.176 18.465", "In 4.176 -0.001 18.469", "In -0.001 4.176 18.469", "P 2.085 -0.002 19.944", "P 6.262 4.175 19.944", "P 6.267 0.001 19.944", "P 2.090 4.178 19.944", "In 2.087 2.088 21.418", "In 6.264 6.265 21.418", "In 2.088 6.265 21.423", "In 6.264 2.088 21.423", "P 4.173 2.078 22.897", "P -0.004 6.255 22.897", "P 4.178 6.275 22.898", "P 0.002 2.098 22.898", "In -0.001 0.000 24.353", "In 4.175 4.177 24.353", "In 4.176 0.000 24.395", "In -0.001 4.177 24.395", "P 2.066 -0.012 25.853", "P 6.242 4.165 25.853", "P 6.285 0.013 25.853", "P 2.109 4.189 25.853", "In 2.088 2.089 27.306", "In 6.264 6.266 27.306", "In 2.088 6.266 27.358", "In 6.265 2.089 27.358", "As 4.150 1.977 28.914", "As -0.026 6.154 28.914", "As 4.202 6.379 28.914", "As 0.026 2.202 28.914", "In -0.002 0.001 30.340", "In 4.175 4.178 30.341", "Ga 4.175 0.001 30.397", "Ga -0.001 4.178 30.397", "As 2.157 -0.106 31.833", "As 6.334 4.071 31.833", "As 6.193 0.108 31.834", "As 2.017 4.284 31.834", "In 2.087 2.089 33.274", "In 6.263 6.266 33.274", "Ga 2.087 6.266 33.320", "Ga 6.264 2.090 33.320", "As 4.248 2.003 34.763", "As 0.071 6.180 34.763", "As 4.103 6.353 34.763", "As -0.073 2.176 34.763", "In -0.001 0.001 36.225", "In 4.175 4.178 36.225", "Ga 4.176 0.001 36.231", "Ga -0.001 4.178 36.231", "As 2.169 -0.085 37.693", "As 6.346 4.092 37.693", "As 6.182 0.087 37.693", "As 2.005 4.264 37.694", "In 2.087 2.089 39.156", "In 6.264 6.266 39.156", "Ga 2.087 6.266 39.161", "Ga 6.264 2.089 39.162", "As 4.258 2.006 40.624", "As 0.081 6.183 40.624", "As 4.094 6.350 40.624", "As -0.083 2.173 40.624", "In -0.001 0.001 42.090", "In 4.176 4.178 42.090", "Ga 4.175 0.001 42.090", "Ga -0.001 4.178 42.090", "As 2.171 -0.082 43.555", "As 6.347 4.094 43.555", "As 6.181 0.084 43.555", "As 2.004 4.261 43.555", "In 2.088 2.089 45.021", "In 6.264 6.266 45.021", "Ga 2.088 6.266 45.021", "Ga 6.265 2.089 45.021", "As 4.260 2.006 46.486", "As 0.083 6.183 46.486", "As 4.093 6.348 46.487", "As -0.084 2.171 46.487", "In -0.001 0.000 47.954", "In 4.176 4.177 47.954", "Ga 4.176 0.000 47.950", "Ga -0.001 4.177 47.950", "As 2.174 -0.081 49.417", "As 6.350 4.095 49.417", "As 6.178 0.083 49.417", "As 2.002 4.259 49.417", "In 2.088 2.089 50.886", "In 6.265 6.266 50.885", "Ga 2.088 6.265 50.879", "Ga 6.265 2.089 50.880", "As 4.263 2.015 52.348", "As 0.086 6.192 52.348", "As 4.090 6.338 52.348", "As -0.087 2.161 52.348", "In 0.000 0.000 53.837", "In 4.177 4.176 53.837", "Ga 4.176 0.000 53.791", "Ga 0.000 4.176 53.791", "As 2.195 -0.071 55.278", "As 6.372 4.106 55.278", "As 6.158 0.070 55.277", "As 1.981 4.247 55.277", "In 2.088 2.088 56.770", "In 6.265 6.265 56.770", "Ga 2.088 6.264 56.714", "Ga 6.265 2.088 56.714", "As 4.289 2.114 58.197", "As 0.112 6.291 58.197", "As 4.064 6.239 58.197", "As -0.112 2.062 58.197"], "doped": ["In 0.010 -0.031 0.745", "In 4.186 4.146 0.745", "In 4.186 -0.031 0.692", "In 0.010 4.145 0.692", "P 2.110 -0.012 2.196", "P 6.287 4.165 2.196", "P 6.262 -0.055 2.196", "P 2.085 4.122 2.196", "In 2.097 2.055 3.697", "In 6.274 6.232 3.697", "In 2.097 6.232 3.655", "In 6.274 2.055 3.654", "P 4.196 2.056 5.151", "P 0.019 6.232 5.151", "P 4.175 6.227 5.151", "P -0.002 2.050 5.151", "In 0.008 -0.035 6.630", "In 4.184 4.141 6.630", "In 4.184 -0.035 6.625", "In 0.008 4.141 6.625", "P 2.097 -0.035 8.102", "P 6.274 4.141 8.103", "P 6.271 -0.040 8.102", "P 2.095 4.137 8.103", "In 2.095 2.051 9.582", "In 6.271 6.227 9.582", "In 2.095 6.228 9.577", "In 6.271 2.050 9.577", "P 4.184 2.048 11.054", "P 0.008 6.226 11.054", "P 4.182 6.225 11.054", "P 0.005 2.049 11.054", "In 0.006 -0.039 12.531", "In 4.182 4.137 12.531", "In 4.182 -0.040 12.532", "In 0.006 4.137 12.530", "P 2.093 -0.041 14.006", "P 6.271 4.136 14.004", "P 6.271 -0.041 14.006", "P 2.093 4.135 14.004", "In 2.093 2.048 15.481", "In 6.270 6.223 15.482", "In 2.093 6.223 15.481", "In 6.271 2.048 15.481", "P 4.182 2.047 16.954", "P 0.005 6.221 16.956", "P 4.181 6.223 16.954", "P 0.005 2.048 16.956", "In 0.005 -0.042 18.429", "In 4.181 4.135 18.430", "In 4.181 -0.042 18.430", "In 0.005 4.135 18.437", "P 2.093 -0.042 19.902", "P 6.266 4.134 19.908", "P 6.270 -0.042 19.902", "P 2.096 4.136 19.908", "In 2.096 2.044 21.379", "In 6.268 6.225 21.380", "In 2.098 6.227 21.383", "In 6.265 2.043 21.383", "P 4.178 2.036 22.860", "P 0.005 6.223 22.848", "P 4.185 6.238 22.860", "P 0.005 2.049 22.848", "In 0.005 -0.040 24.318", "In 4.181 4.137 24.313", "In 4.181 -0.039 24.365", "In 0.006 4.136 24.326", "P 2.069 -0.054 25.819", "P 6.264 4.140 25.789", "P 6.294 -0.021 25.819", "P 2.100 4.140 25.791", "In 2.118 2.055 27.267", "In 6.249 6.223 27.266", "In 2.085 6.203 27.304", "In 6.287 2.077 27.301", "As 4.190 1.941 28.854", "As -0.032 6.126 28.882", "As 4.181 6.351 28.857", "As 0.046 2.166 28.884", "In 0.005 -0.030 30.325", "In 4.180 4.145 30.280", "Mn 4.179 -0.027 30.378", "Ga 0.005 4.148 30.367", "As 2.159 -0.181 31.847", "As 6.334 4.056 31.804", "As 6.203 0.122 31.843", "As 2.028 4.240 31.805", "In 2.096 2.038 33.243", "In 6.267 6.258 33.242", "Ga 2.063 6.211 33.320", "Ga 6.302 2.084 33.316", "As 4.262 1.980 34.737", "As 0.057 6.138 34.765", "As 4.103 6.323 34.739", "As -0.047 2.165 34.765", "In 0.006 -0.025 36.199", "In 4.183 4.151 36.201", "Ga 4.183 -0.024 36.200", "Ga 0.005 4.152 36.235", "As 2.178 -0.108 37.669", "As 6.347 4.063 37.682", "As 6.188 0.061 37.669", "As 2.019 4.244 37.681", "In 2.096 2.064 39.132", "In 6.271 6.244 39.133", "Ga 2.099 6.247 39.140", "Ga 6.269 2.059 39.141", "As 4.264 1.980 40.605", "As 0.090 6.160 40.600", "As 4.103 6.328 40.605", "As -0.075 2.148 40.601", "In 0.008 -0.023 42.066", "In 4.185 4.154 42.066", "Ga 4.184 -0.023 42.070", "Ga 0.008 4.154 42.064", "As 2.179 -0.107 43.534", "As 6.357 4.070 43.531", "As 6.191 0.061 43.533", "As 2.013 4.237 43.531", "In 2.098 2.066 44.997", "In 6.274 6.242 44.997", "Ga 2.097 6.241 44.998", "Ga 6.275 2.066 44.997", "As 4.269 1.983 46.462", "As 0.092 6.159 46.463", "As 4.102 6.323 46.462", "As -0.074 2.147 46.463", "In 0.010 -0.024 47.931", "In 4.187 4.153 47.931", "Ga 4.186 -0.024 47.925", "Ga 0.010 4.153 47.926", "As 2.184 -0.107 49.393", "As 6.361 4.070 49.394", "As 6.189 0.056 49.393", "As 2.013 4.233 49.393", "In 2.099 2.063 50.862", "In 6.276 6.240 50.862", "Ga 2.099 6.240 50.856", "Ga 6.275 2.063 50.856", "As 4.274 1.989 52.324", "As 0.097 6.166 52.324", "As 4.101 6.310 52.324", "As -0.076 2.133 52.323", "In 0.011 -0.027 53.814", "In 4.188 4.150 53.814", "Ga 4.187 -0.027 53.767", "Ga 0.011 4.149 53.767", "As 2.206 -0.099 55.253", "As 6.383 4.078 55.253", "As 6.169 0.041 55.253", "As 1.992 4.217 55.253", "In 2.099 2.059 56.748", "In 6.276 6.236 56.748", "Ga 2.099 6.236 56.690", "Ga 6.275 2.059 56.690", "As 4.300 2.084 58.173", "As 0.123 6.260 58.173", "As 4.075 6.208 58.173", "As -0.102 2.031 58.173"]}, "run_times": ["r²SCAN relaxation in our DFT code (160 atoms): 236 s on 16 vCPUs (AMD EPYC).", "search of the dopant's sites with the learned potential PET-MAD (160 atoms): 264 s on 16 vCPUs (AMD EPYC).", "r²SCAN relaxation in our DFT code, 21 runs (160 atoms): 388 to 970 s each on 32 vCPUs (AMD EPYC, Intel Xeon).", "r²SCAN single point in our DFT code, 12 runs (2 to 160 atoms): 6 to 241 s each on 16 vCPUs (AMD EPYC).", "r²SCAN single point in our DFT code, 8 runs (160 atoms): 573 to 1,062 s each on 60 vCPUs (AMD EPYC, Intel Xeon).", "r²SCAN single point in our DFT code (160 atoms): 467 s on 32 vCPUs (AMD EPYC).", "HSE06 single point in our DFT code, 2 runs (160 atoms): 180 to 208 s each on 32 vCPUs (AMD EPYC).", "HSE06 single point in our DFT code, 8 runs (160 atoms): 195 to 2,870 s each on 60 vCPUs (AMD EPYC, Intel Xeon).", "HSE06 single point in our DFT code, 2 runs (2 atoms): 9 to 14 s each on 16 vCPUs (AMD EPYC).", "run in our DFT code that needed a larger machine, 2 runs (160 atoms): 512 to 659 s each on 60 vCPUs (AMD EPYC, Intel Xeon).", "r²SCAN band edges of a bulk crystal in our DFT code, 4 runs (2 to 8 atoms): 5 to 19 s each on 16 vCPUs (AMD EPYC).", "HSE06 band edges of a bulk crystal in our DFT code, 2 runs (2 to 8 atoms): 9 to 37 s each on 16 vCPUs (AMD EPYC)."]}